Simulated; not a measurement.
{"material": "amorphous SiO₂/largely crystalline HfO₂ with an oxide layer of 50% Ra and 50% Th", "family": "dipole layers between amorphous silica and largely crystalline hafnia", "design": {"dopant": "Ra", "codopant": "Th", "share": 50}, "added_cations_1e14_per_cm2": {"Ra": 3.63, "Th": 3.63}, "method": "Learned potentials made this structure. NEP89 quenched the two films, and PET-MAD relaxed them, and then, with every mass set to 25 u, melted the middle of the stack at 5000 K, held it at 3200 K for 4.5 ps, cooled it to 1400 K in 9 ps and then to 100 K, and relaxed it. r²SCAN at 500 eV (PAW, Γ point, dipole correction) then relaxed it for up to 12 steps, towards 0.12 eV/Å. Atoms tagged 0 stayed where the potentials put them, and those tagged 2 moved as one body. The undoped stacks' and crystalline oxides' values were calculated beforehand in the DFT code, with the same PAW files. A threshold shift is the vacuum step of a blank, which is the same stack with a layer of HfO₂, less this stack's.", "check_against_measurements": "This method missed its check: for six elements, differences between mean shifts were 0.32 V off, where 0.25 was allowed and predicting no change gives 0.44. That supports a large change's direction, and not its size. The other quantities are unchecked. No measured shift was compared for Ra. No measured shift was compared for Th.", "limits": "There is no silicon channel, gate metal or fixed charge, and the layer was put at the interface by hand. The potentials have no explicit long-range electrostatics. PET-MAD's energies favour large dipoles more than r²SCAN's do, so it probably exaggerates differences between layers. The slab's free faces can set its gap. The melt's height is fixed by an assumed volume for each oxide, which the added thickness mostly repeats.", "note": "This is one small glass. Its step scatters from glass to glass by 0.6 to 1.2 V, depending on the layer, so only the mean of many is a prediction. A state's shares are as the DFT code divides it among the atoms, and another division would give other shares.", "zero_of_the_shifts": "The blank only adds HfO₂ to HfO₂, which should shift nothing, yet its vacuum step lies 0.26 ± 0.05 V from that of the stack with no layer, for an unknown cause. So the zero of these shifts is unsure by about that much, and those from the blank were mostly more negative than the measured ones.", "threshold_shift_of_all_cells_V": {"mean": -0.759, "standard_error": 0.076, "cells": 128, "mean_from_the_stack_with_no_layer": -0.494}, "r2SCAN": {"vacuum_step_hafnia_less_silica_eV": -1.694, "slab_gap_eV": 3.92, "highest_filled_state_shares": {"Si": 0.01, "O": 0.93, "Hf": 0.01, "Th": 0.02, "Ra": 0.04}, "lowest_empty_state_shares": {"Si": 0.0, "O": 0.39, "Hf": 0.6, "Th": 0.0, "Ra": 0.0}, "threshold_shift_V": 0.089, "largest_force_left_eV_per_angstrom": 0.068, "dopants": {"Ra": {"effective_coordination_number": 6.23, "oxygen_bond_angstrom": 2.883, "share_of_its_oxygens_on_Si": 0.48, "share_of_its_oxygens_on_Hf": 0.48}, "Th": {"effective_coordination_number": 5.24, "oxygen_bond_angstrom": 2.314, "share_of_its_oxygens_on_Si": 0.5, "share_of_its_oxygens_on_Hf": 0.5}}, "Si_O_Si_bridges": 40, "oxygens_on_one_Si": 16, "O_O_bonds": 0}, "structure_from_the_learned_potentials": {"cell_angstrom": [10.5, 10.5, 30.0], "elements": "Si Si O O Si O O Si O Si Si Si O O O O Si Si O O O O Si O O O O O Si O Si O O O O O Si O Si O Si O O O O O O O O O Si O Si Si Si Si O Si O O O O O Si Si O O O O O O Si O Hf O Hf O O O O O O O O O Hf O Hf Hf O O O O O O Hf Hf O Hf Hf O O O O O O Hf Hf O Hf Hf Hf O O Hf O Hf O O Hf O Hf O O Hf Hf O Hf O O O O O O Hf O O O O Hf O Hf O O O Th Th Ra O Ra O O Th Ra O O O Ra O O Th O O O", "tags": "01100001000110100010110101011010010101101011100000010111000111101101010122212111112121121221121211112112222111212221222222221211222111221122111111111111111111111111", "positions_angstrom": [[4.136, 7.156, 6.387], [5.971, 6.603, 11.731], [8.659, 10.229, 15.91], [8.192, 3.64, 8.705], [0.783, 10.255, 6.039], [3.46, 0.611, 9.071], [5.888, 6.121, 8.606], [2.432, 3.776, 11.774], [10.328, 5.417, 7.984], [1.398, 2.364, 6.532], [1.23, 7.497, 5.958], [6.257, 7.416, 20.309], [7.388, 7.257, 11.221], [1.045, 3.868, 6.108], [3.057, 0.514, 11.786], [9.166, 0.664, 8.904], [3.33, 0.616, 7.464], [4.938, 7.411, 9.002], [9.703, 6.888, 12.384], [4.761, 0.127, 6.924], [1.289, 4.716, 12.308], [2.5, 2.608, 16.107], [5.347, 4.935, 7.583], [2.6, 8.908, 10.43], [4.253, 4.158, 8.493], [2.939, 2.802, 12.975], [7.31, 9.97, 7.14], [1.324, 6.414, 9.902], [9.531, 8.882, 15.879], [4.71, 5.647, 6.268], [8.793, 3.619, 10.181], [0.608, 2.029, 7.913], [0.932, 1.259, 5.403], [1.018, 0.488, 10.091], [3.703, 7.352, 7.946], [5.312, 2.883, 10.594], [5.804, 9.42, 7.208], [6.279, 5.018, 11.698], [9.424, 6.716, 14.007], [8.168, 1.87, 6.758], [0.026, 1.457, 9.306], [9.794, 10.191, 6.635], [3.829, 0.636, 14.361], [1.322, 0.985, 13.955], [2.577, 2.963, 10.325], [0.265, 6.257, 5.515], [1.03, 7.616, 7.587], [5.348, 8.243, 6.14], [2.071, 10.156, 7.057], [5.714, 8.797, 8.712], [7.937, 3.423, 7.132], [7.829, 2.929, 11.288], [8.584, 0.428, 7.382], [2.556, 0.003, 10.322], [4.039, 3.669, 10.005], [8.891, 6.698, 10.959], [6.418, 3.913, 6.955], [10.377, 4.962, 6.422], [2.784, 7.264, 5.53], [4.786, 7.155, 10.607], [9.456, 5.823, 18.821], [9.032, 5.109, 10.713], [8.301, 5.667, 14.552], [0.256, 6.779, 8.752], [2.773, 1.155, 13.244], [6.109, 2.825, 13.252], [2.973, 2.084, 6.834], [9.504, 7.42, 9.625], [0.846, 8.879, 5.188], [10.144, 2.721, 10.271], [8.918, 4.305, 6.177], [6.333, 3.382, 11.805], [3.566, 0.421, 24.748], [10.186, 7.418, 23.285], [6.052, 2.169, 22.985], [8.611, 5.642, 20.657], [6.05, 5.668, 22.992], [7.403, 0.676, 20.215], [0.295, 6.24, 14.753], [4.796, 7.379, 21.038], [4.248, 9.079, 18.902], [3.37, 8.726, 16.271], [0.801, 9.167, 22.992], [2.035, 0.388, 20.992], [0.799, 5.67, 22.998], [0.203, 7.692, 18.845], [2.189, 3.875, 20.477], [2.273, 2.17, 24.377], [5.658, 0.161, 19.197], [8.815, 3.918, 24.753], [8.776, 2.174, 22.789], [9.697, 2.128, 19.144], [4.587, 0.297, 21.027], [3.528, 2.176, 22.793], [9.546, 9.466, 19.063], [10.186, 3.919, 23.282], [3.253, 2.07, 20.579], [0.231, 0.841, 17.293], [1.884, 7.365, 15.457], [8.62, 2.287, 20.77], [6.051, 9.168, 22.989], [9.058, 3.535, 16.436], [9.78, 4.016, 21.184], [3.527, 9.167, 22.796], [3.564, 3.918, 24.751], [8.773, 5.668, 22.796], [2.272, 5.668, 24.381], [3.044, 9.126, 20.566], [6.703, 8.822, 19.594], [0.607, 0.508, 19.422], [2.272, 9.167, 24.38], [4.094, 7.226, 17.479], [8.815, 0.421, 24.743], [8.813, 7.419, 24.755], [7.521, 9.167, 24.377], [3.392, 6.085, 15.966], [10.189, 0.419, 23.276], [6.374, 3.917, 24.802], [3.524, 5.668, 22.795], [7.523, 2.17, 24.373], [3.563, 7.418, 24.75], [4.939, 0.419, 23.278], [6.376, 0.421, 24.802], [1.124, 3.917, 24.808], [3.168, 5.546, 20.745], [7.521, 5.667, 24.38], [4.095, 5.533, 18.888], [5.647, 4.1, 19.258], [1.126, 0.42, 24.803], [1.123, 7.421, 24.812], [6.373, 7.419, 24.805], [7.463, 7.38, 21.381], [5.947, 7.074, 16.819], [9.819, 0.436, 21.174], [4.935, 3.918, 23.277], [8.775, 9.165, 22.794], [4.715, 4.062, 21.136], [2.149, 7.245, 20.492], [0.801, 2.17, 22.989], [4.936, 7.416, 23.279], [6.398, 0.661, 17.449], [8.47, 9.28, 20.716], [2.213, 1.655, 18.861], [1.564, 9.263, 19.059], [7.413, 3.814, 20.23], [2.466, 7.047, 11.628], [7.923, 5.724, 16.9], [4.686, 3.792, 15.154], [8.936, 8.182, 14.514], [1.153, 4.008, 17.852], [9.871, 7.479, 20.855], [3.661, 4.814, 11.227], [8.494, 1.501, 17.238], [10.01, 3.302, 13.795], [2.398, 7.859, 13.613], [6.69, 6.096, 19.435], [5.307, 7.105, 13.072], [5.672, 9.129, 14.667], [0.648, 9.052, 15.762], [9.321, 7.758, 17.079], [2.161, 0.504, 16.184], [4.869, 2.205, 19.228], [6.436, 4.113, 17.404], [1.57, 6.909, 17.616]]}, "structure_after_r2SCAN": {"cell_angstrom": [10.5, 10.5, 30.0], "elements": "Si Si O O Si O O Si O Si Si Si O O O O Si Si O O O O Si O O O O O Si O Si O O O O O Si O Si O Si O O O O O O O O O Si O Si Si Si Si O Si O O O O O Si Si O O O O O O Si O Hf O Hf O O O O O O O O O Hf O Hf Hf O O O O O O Hf Hf O Hf Hf O O O O O O Hf Hf O Hf Hf Hf O O Hf O Hf O O Hf O Hf O O Hf Hf O Hf O O O O O O Hf O O O O Hf O Hf O O O Th Th Ra O Ra O O Th Ra O O O Ra O O Th O O O", "tags": "01100001000110100010110101011010010101101011100000010111000111101101010122212111112121121221121211112112222111212221222222221211222111221122111111111111111111111111", "positions_angstrom": [[4.136, 7.156, 6.387], [5.884, 6.663, 11.736], [8.208, 10.744, 15.446], [8.192, 3.64, 8.705], [0.783, 10.255, 6.039], [3.46, 0.611, 9.071], [5.888, 6.121, 8.606], [2.254, 3.953, 11.593], [10.328, 5.417, 7.984], [1.398, 2.364, 6.532], [1.23, 7.497, 5.958], [5.758, 8.07, 20.052], [7.285, 7.284, 11.138], [1.045, 3.868, 6.108], [3.049, 0.601, 11.777], [9.166, 0.664, 8.904], [3.33, 0.616, 7.464], [4.938, 7.411, 9.002], [9.64, 7.111, 12.205], [4.761, 0.127, 6.924], [1.205, 4.967, 12.187], [1.756, 3.098, 15.665], [5.347, 4.935, 7.583], [2.606, 8.971, 10.389], [4.253, 4.158, 8.493], [2.659, 2.957, 12.798], [7.31, 9.97, 7.14], [1.304, 6.469, 9.904], [9.12, 9.416, 15.49], [4.71, 5.647, 6.268], [8.728, 3.656, 10.208], [0.608, 2.029, 7.913], [0.932, 1.259, 5.403], [1.005, 0.551, 10.112], [3.703, 7.352, 7.946], [5.215, 2.906, 10.655], [5.804, 9.42, 7.208], [6.16, 5.075, 11.732], [9.174, 7.105, 13.778], [8.168, 1.87, 6.758], [0.0, 1.499, 9.315], [9.794, 10.191, 6.635], [3.559, 1.07, 14.388], [1.08, 1.115, 13.734], [2.458, 3.085, 10.189], [0.265, 6.257, 5.515], [1.03, 7.616, 7.587], [5.348, 8.243, 6.14], [2.071, 10.156, 7.057], [5.714, 8.797, 8.712], [7.937, 3.423, 7.132], [7.735, 3.004, 11.307], [8.584, 0.428, 7.382], [2.541, 0.056, 10.321], [3.987, 3.704, 9.999], [8.801, 6.768, 10.847], [6.418, 3.913, 6.955], [10.377, 4.962, 6.422], [2.784, 7.264, 5.53], [4.728, 7.168, 10.577], [8.924, 6.441, 18.504], [8.964, 5.163, 10.703], [7.944, 6.164, 14.232], [0.256, 6.779, 8.752], [2.561, 1.339, 13.14], [5.993, 2.916, 13.313], [2.973, 2.084, 6.834], [9.431, 7.431, 9.495], [0.846, 8.879, 5.188], [10.087, 2.754, 10.287], [8.918, 4.305, 6.177], [6.243, 3.441, 11.855], [3.032, 1.094, 24.448], [9.651, 8.092, 22.984], [5.518, 2.842, 22.684], [8.09, 6.303, 20.342], [5.515, 6.341, 22.691], [6.863, 1.316, 20.037], [-0.066, 6.626, 14.694], [4.295, 8.051, 20.757], [3.726, 9.834, 18.655], [2.96, 9.178, 16.079], [0.266, 9.84, 22.692], [1.495, 1.062, 20.696], [0.264, 6.343, 22.698], [-0.418, 8.317, 18.451], [1.666, 4.517, 20.176], [1.738, 2.843, 24.076], [5.15, 0.83, 18.962], [8.28, 4.591, 24.453], [8.241, 2.847, 22.489], [9.16, 2.727, 18.819], [4.062, 1.004, 20.78], [2.994, 2.849, 22.492], [8.956, 10.164, 18.721], [9.651, 4.592, 22.981], [2.719, 2.723, 20.269], [-0.269, 1.366, 16.986], [1.491, 7.843, 15.322], [8.113, 2.94, 20.458], [5.516, 9.841, 22.689], [8.589, 4.093, 16.197], [9.242, 4.675, 20.896], [2.992, 9.84, 22.496], [3.029, 4.591, 24.451], [8.238, 6.341, 22.496], [1.737, 6.341, 24.081], [2.509, 9.779, 20.276], [6.179, 9.467, 19.314], [0.081, 1.13, 19.119], [1.737, 9.84, 24.079], [3.83, 7.723, 17.152], [8.28, 1.094, 24.443], [8.278, 8.092, 24.454], [6.986, 9.84, 24.077], [2.975, 6.522, 15.849], [9.654, 1.092, 22.976], [5.839, 4.59, 24.502], [2.989, 6.341, 22.494], [6.988, 2.843, 24.073], [3.029, 8.091, 24.449], [4.404, 1.092, 22.978], [5.841, 1.094, 24.502], [0.589, 4.59, 24.508], [2.654, 6.196, 20.442], [6.986, 6.34, 24.079], [3.626, 6.181, 18.634], [5.147, 4.737, 18.964], [0.591, 1.093, 24.502], [0.588, 8.094, 24.512], [5.838, 8.092, 24.505], [6.954, 8.052, 21.127], [5.628, 7.659, 16.425], [9.311, 1.086, 20.88], [4.4, 4.591, 22.977], [8.24, 9.838, 22.494], [4.194, 4.718, 20.854], [1.682, 7.917, 20.366], [0.266, 2.844, 22.689], [4.401, 8.09, 22.978], [5.946, 1.266, 17.212], [7.944, 9.948, 20.41], [1.725, 2.244, 18.528], [0.996, 9.857, 18.792], [6.902, 4.45, 19.921], [2.437, 7.163, 11.634], [7.507, 6.183, 16.508], [4.204, 4.084, 14.898], [8.719, 8.645, 14.102], [0.639, 4.616, 17.556], [9.33, 8.139, 20.496], [3.585, 4.882, 11.159], [8.042, 2.002, 16.87], [10.076, 3.558, 13.773], [2.052, 8.184, 13.468], [6.168, 6.741, 19.194], [5.16, 7.256, 13.013], [5.475, 9.625, 14.358], [0.244, 9.56, 15.57], [8.777, 8.364, 16.719], [1.756, 0.975, 16.049], [4.343, 2.856, 18.936], [5.888, 4.721, 17.109], [0.979, 7.428, 17.408]]}, "run_times": ["melt and quench of 2 cells with the learned potential PET-MAD, 64 runs (164 atoms): 2,146 to 8,077 s each on 4 vCPUs (AMD EPYC, Intel Xeon).", "r²SCAN relaxation, 128 runs (164 atoms): 296 to 2,464 s each on 16 vCPUs (AMD EPYC, Intel Xeon).", "HSE06 single point, 4 runs (164 atoms): 992 to 1,272 s each on 16 vCPUs (Intel Xeon)."]}